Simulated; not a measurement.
{"formula": "CuSbS2", "space_group": "Pnma", "property": "surface energy and band edges", "of": {"face": "(0 0 1)", "termination": "Sb, with S at 0.50 Å beneath it as cut"}, "method": {"name": "r²SCAN+rVV10 on a slab, with HSE06 for the band edges that are marked so", "program": "dft", "known_error": "In our tests on ten faces, ionisation energies were on average 0.4 eV off in HSE06 and 0.8 in r²SCAN, and up to 1.1 and 1.7 too low (MgO), and seven faces' affinities 0.3 and 0.4 eV off on average, and up to 0.9 and 1.2; the surface energy is untested."}, "notes": ["The band edges are the crystal's own, and leave out the face's states in the gap.", "Layers, chains or molecules can stay where the learned potential left them, with forces under the limit, so the outer atoms' moves are unsure.", "The cut breaks only long contacts, 17.5 Sb–S (3.14 Å) per nm², for the two new faces together.", "The slab is bare and stoichiometric. A learned potential (PET-OMat) chose its cut and starting positions, from which r²SCAN+rVV10 relaxed it, with its middle held. A reconstruction may have been missed.", "The values leave out spin–orbit coupling.", "The remaining notes are on the crystal's structure and ground state.", "r²SCAN+rVV10 puts Cu's and Ag's filled d levels too high, so such a compound's gap is typically 0.6 to 1.1 eV too narrow, and can close."], "caution": "The crystal's structure or ground state is in some doubt; see the notes after the results.", "structure": {"cell": {"a": 6.045, "b": 3.772, "c": 14.41}, "sites": [["Cu", "4c", 0.2458, 0.25, 0.1736], ["Sb", "4c", 0.2738, 0.25, 0.9364], ["S", "4c", 0.1216, 0.25, 0.3224], ["S", "4c", 0.378, 0.25, 0.5986]], "relaxed_in": "r²SCAN+rVV10", "starting_structure": "a measured one from the Crystallography Open Database", "slab": {"atoms": 32, "thickness_A": 28.8, "surface_cell": {"a": 3.77, "b": 6.05, "gamma": 90.0}}}, "values": {"surface_energy_J_per_m2": 0.39, "ionisation_energy_eV": 4.52, "electron_affinity_eV": 3.54, "ionisation_energy_hse06_eV": 4.92, "electron_affinity_hse06_eV": 3.3, "gap_at_face_eV": 0.77, "filled_surface_states_above_valence_top_eV": 0.11, "empty_surface_states_below_conduction_bottom_eV": 0.1, "tensile_surface_stress_averaged_over_directions_N_per_m": 0.1, "outer_atoms_move_out_from_slab_middle_A": {"Sb": -0.09}}, "measured": ["The measured ionisation energy is 4.98 eV, by x-ray photoemission, on a polycrystalline film (Whittles et al., 2017).", "The measured electron affinity is 3.43 eV, as ionisation energy less the indirect gap at 300 K, by photoemission and optical absorption, on a polycrystalline film (Whittles et al., 2017).", "A measured value depends on the face, and on how clean and flat the surface was.", "Measured on CuSbS2 (Pnma): electron affinity 3.43 eV (XPS).", "Measured on CuSbS2 (Pnma): ionisation energy 4.98 eV (XPS).", "Measured on CuSbS2 (Pnma): ionisation energy 4.98 eV (thermally treated, after in vacuo surface cleaning, residual Na and oxide, XPS)."], "ground_state": {"method": "r²SCAN+rVV10", "program": "dft", "energy_above_hull_meV_per_atom": 2, "magnetic_order": "none"}, "notes_on_the_results": {"notes": ["Another cut of this face gives 0.41 J/m².", "The remaining notes are on the crystal's structure and ground state.", "Learned potentials relaxed some other structures of this formula and put them higher, and DFT didn't calculate them, so one may still be lower."]}, "run_times": {"this_property": ["The learned potential PET-OMat, first guess at the structure, which DFT may not use (16 atoms): 15 s on 4 vCPUs (AMD EPYC).", "The learned potential PET-OMat, screening and relaxations of candidate slabs, 3 runs (at most 128 atoms): from 50 s (1 face) to 4.7 min (14 faces) on 16 vCPUs, summing to 7.7 min.", "r²SCAN+rVV10 relaxation in a fixed cell, 8 runs (cell with vacuum): from 11 s (16 atoms, 15 k-points, 6 steps) to 2.1 min (80 atoms, 12 k-points, 6 steps) on 16 vCPUs (AMD EPYC), summing to 6.7 min.", "r²SCAN+rVV10 single point, 7 runs (16 atoms): from 13 s (15 k-points, cell with vacuum) to 29 s (24 k-points, cell with vacuum) on 4 vCPUs (AMD EPYC), summing to 2.3 min.", "r²SCAN+rVV10 single point, 10 runs: from 10 s (16 atoms, 40 k-points, cell with vacuum) to 88 s (80 atoms, 16 k-points, cell with vacuum) on 16 vCPUs (AMD EPYC), summing to 6.3 min.", "r²SCAN+rVV10 single point with band energies, 4 runs (cell with vacuum): from 49 s (32 atoms, 40 k-points, bands at 26 k-points) to 2.1 min (80 atoms, 16 k-points, bands at 15 k-points) on 16 vCPUs (AMD EPYC), summing to 6.2 min.", "r²SCAN+rVV10 single point with band energies, 2 runs (16 atoms, bands at 1 k-point): 12 s (24 k-points) and 18 s (64 k-points) on 4 vCPUs (AMD EPYC).", "HSE06 single point with band energies (16 atoms, 64 k-points, bands at 4 k-points): 49 s on 16 vCPUs (AMD EPYC).", "HSE06 single point, 4 runs (cell with vacuum): from 92 s (16 atoms, 8 k-points) to 29 min (48 atoms, 6 k-points) on 16 vCPUs (AMD EPYC), summing to 48 min.", "Together these used 20 vCPU-hours.", "These runs were for 4 cuts of its faces together."]}}